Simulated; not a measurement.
{"formula": "TiSbS2", "space_group": "C2/c", "property": "optical response and colour of a metal", "method": {"name": "r²SCAN", "program": "dft", "known_error": "In our tests on 21 metals, its reflectance near 633 nm missed the measured one by 4 percentage points in the median, but by 19 to 28 in copper, TiN and AuAl₂, and in an earlier test by 38 in VN."}, "notes": ["The spectrum is that of independent particles, without local fields or spin–orbit coupling. The free electrons' damping isn't calculated, but taken as 0.1 eV. The transitions between bands are smeared by 0.1 eV, and their lifetimes, which would smooth peaks and dips, are left out.", "A reflectance is a flat surface's at normal incidence, and the colour is that of its mirror reflection in daylight. They and ε are means over polarisations. The film is free-standing and has that mean ε, and the sunlight is AM1.5G. The sphere is far smaller than the wavelength, and a value for a range is a mean over photon energy. The dip is the lowest clear local minimum from 390 to 750 nm, and its place is only rough.", "The lowest plasmon is taken as the first energy at which ε₁ rises through zero with an ε₂ under 2, or under 5 if that zero is sharp. The strongest peak of energy loss can lie far higher."], "structure": {"cell": {"a": 16.838, "b": 3.375, "c": 5.965, "beta": 96.16}, "sites": [["Ti", "4c", 0.25, 0.25, 0], ["Sb", "4e", 0, 0.1409, 0.25], ["S", "8f", 0.1644, 0.2445, 0.305]], "relaxed_in": "r²SCAN", "starting_structure": "a calculated one from the Alexandria database"}, "values": {"unscreened_plasma_energy_of_free_electrons_eV": 4.82, "least_unscreened_plasma_energy_over_polarisations_eV": 3.86, "polarisation_of_plasmon_and_onset": "in the direction in which the crystal conducts best", "lowest_plasmon_eV": 7.69, "interband_onset_eV": null, "reflectance_percent": {"450 nm": 38, "550 nm": 49, "633 nm": 53, "650 nm": 54}, "permittivity_at_633_nm": {"ε1": -5.0, "ε2": 9.7}, "dip_in_reflectance": {"wavelength_nm": 410, "reflectance_percent": 34}, "interband_ε2": {"0.5 eV": 32, "0.75 eV": 25, "1 eV": 30, "1.25 eV": 20, "1.5 eV": 14, "2 eV": 9.0, "3 eV": 6.6, "5 eV": 8.0}, "plasmonic_quality_−ε1/ε2_at_633_nm": 0.51, "colour_CIELAB": {"L*": 75, "a*": -2, "b*": 11, "C*": 11}, "sunlight_absorbed_by_an_opaque_piece_percent": 42, "daylight_through_a_10_nm_film_percent": 45, "width_of_hyperbolic_range_eV": 0.0, "absorption_of_a_small_sphere_in_water_um2_per_um3": {"400 to 700 nm": 25, "700 to 1350 nm": 7.4}, "mean_interband_ε2_from_800_to_2500_nm": 24}, "ground_state": {"method": "r²SCAN", "program": "dft", "energy_above_hull_meV_per_atom": 89, "magnetic_order": "none"}, "notes_on_the_results": {"notes": ["The free electrons' plasma energy is 4.82 eV (5.3 along b, 5.2 at 3° from c and 3.9 nearly perpendicular to the bc plane). The plasmon is given for light polarised in the direction in which the crystal conducts best. That polarisation's ε₁ first rises through zero at 3.06 eV, but with an ε₂ of 6.2 that is too damped to count as a plasmon. The lowest zero that is sharp, or has little loss, is the plasmon at 7.69 eV.", "Up to 8 eV, the mean ε₂ of the transitions between bands has a local peak of 10 at 4.2 eV. For light polarised in the direction in which the crystal conducts best, the ε₂ of the transitions between bands is already over 1 at 0.3 eV, the lowest energy that is looked at, so no onset is given. A clear window, in which it stays under 1 just above the plasmon, is looked for only where the plasmon lies under 5 eV.", "At 633 nm, by axis, ε is −9.1 + 12i along b, −8.9 + 11i along c and 3.1 + 6.4i perpendicular to the bc plane. Depending on the polarisation, the reflectance runs from 29 to 65%, a contrast of 36 points.", "The absorption of a small sphere of it in water has no strong, clear peak between 0.5 and 5 eV, but rises to 63 μm² per μm³ by 5 eV. The sphere's plasmon needs ε₁ near −3.5 and a small ε₂.", "From 1.76 eV to 3.31 eV, ε₁ is negative for one polarisation and positive for another, and that is the widest of several such stretches. But to count as hyperbolic it has to be larger in size than ε₂ in both, and no such range is 0.05 eV wide. Within that stretch it comes nearest at 2.12 eV, where ε is −7.2 + 9.6i along c and 4.9 + 6.4i perpendicular to the bc plane."]}, "run_times": {"this_property": ["r²SCAN single point with independent-particle optics (8 atoms, 400 k-points, 100 bands, k·p interpolation between the k-points): 74 s on 4 vCPUs (AMD EPYC)."]}}